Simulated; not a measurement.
{"formula": "K2NaPuBr6", "space_group": "P2_1/c", "property": "effective masses", "method": {"name": "r²SCAN+rVV10 without spin–orbit coupling or phonons, as the bare bands' conductivity masses, averaged over each edge's carriers at 300 K", "program": "The DFT code and BoltzTraP2 26.3.1"}, "notes": ["A carrier's mass is the harmonic mean over directions.", "The distance to the next band is the least at one k-point, among the states within 0.1 eV of the edge.", "A density-of-states mass is that of one band with both spins which would hold as many carriers.", "Spin–orbit coupling splits a degenerate valence top, and can make the holes' density-of-states mass lighter.", "The moments are held in their order, which a real crystal may have lost at 300 K. Another order, even of nearly the same energy, can halve or double a heavy mass.", "Values are capped at 50 mₑ. A heavier mass is only rough, and the interpolation's noise can make it far too light.", "In reality an actinide's 5f bands are much changed by spin–orbit coupling and by correlation, which are left out, so the figures for any edge that is made of them are only a rough guide.", "Coordinates of k are in the reciprocal axes of the conventional cell.", "The remaining notes are on the crystal's structure and ground state.", "A partly filled 5f shell has several states in r²SCAN, and a calculation can end in one that is up to 0.1 eV per atom above the lowest, with another gap and another ranking of the magnetic orders.", "r²SCAN puts the filled 5f levels of plutonium too high and the empty ones too low, so the real gap may be much wider than r²SCAN's, as it was by 1.5 to 2 eV in our tests of three dioxides.", "With spin–orbit coupling a gap in r²SCAN+rVV10 is usually too narrow, so it needn't be nearer the real one than the gap without.", "r²SCAN+rVV10 can choose the wrong magnetic order, or give one to a crystal that really has none."], "caution": "Some of these results are doubtful; see the notes after them.", "structure": {"cell": {"a": 7.433, "b": 8.102, "c": 13.03, "beta": 123.32}, "sites": [["K", "4e", 0.2111, 0.0903, 0.747], ["Na", "2a", 0, 0, 0], ["Pu", "2d", 0.5, 0, 0.5], ["Br", "4e", 0.1266, 0.1884, 0.4429], ["Br", "4e", 0.2655, 0.6962, 0.4421], ["Br", "4e", 0.3695, 0.0334, 0.2502]], "relaxed_in": "r²SCAN+rVV10", "starting_structure": "a calculated one from the Alexandria database"}, "values": {"electron_mass_mₑ": 46, "electron_masses_by_direction_mₑ": {"along b": 23, "at 2° from c": "over 50", "at 2° from the normal to the bc plane": "over 50"}, "electron_density_of_states_mass_mₑ": 16, "effective_density_of_conduction_states_at_300_K_per_cm3": 1.7e+21, "conduction_bottom_at": "zone-boundary point k = (0, 0.5, 0.5)", "distance_to_the_next_conduction_band_of_its_spin_eV": 0.0, "distance_to_the_conduction_bottom_of_the_other_spin_eV": 1.66, "hole_mass_mₑ": "over 50", "hole_masses_by_direction_mₑ": {"along a": "over 50", "along b": "over 50", "normal to the ab plane": "over 50"}, "hole_density_of_states_mass_mₑ": 23, "effective_density_of_valence_states_at_300_K_per_cm3": 2.7e+21, "valence_top_at": "zone-boundary point k = (0, 0.5, 0.5)", "distance_to_the_next_valence_band_of_its_spin_eV": 0.0, "distance_to_the_valence_top_of_the_other_spin_eV": 1.87}, "ground_state": {"method": "r²SCAN+rVV10", "program": "dft", "energy_above_hull_meV_per_atom": 28, "magnetic_order": "ferromagnetic", "kind_of_order_is_decided_in_this_method": false}, "notes_on_the_results": {"notes": ["Electrons, whose edge lies at the zone-boundary point k = (0, 0.5, 0.5): 22.7 mₑ along b, 67 at 2° from c and 170 at 2° from the normal to the bc plane, with a harmonic mean of 46.3. Their density-of-states mass, that of one band with both spins which would hold as many carriers as all their valleys do, is 16.4 mₑ. Two bands of one spin meet at the edge, to within 5 meV. The other spin's edge lies about 1.66 eV higher.", "Holes, whose edge lies at the zone-boundary point k = (0, 0.5, 0.5): 990 mₑ along a, 55000 along b and over 100000 normal to the ab plane, with a harmonic mean of 2900. Their density-of-states mass, that of one band with both spins which would hold as many carriers as all their valleys do, is 22.6 mₑ. Two bands of one spin meet at the edge, to within 5 meV. The other spin's edge lies about 1.87 eV lower.", "HSE06 puts the conduction bottom at zone-boundary point k = (0.5, 0, 0), so the electrons' masses may differ from these.", "HSE06 puts the valence top at Γ, so the holes' masses may differ from these.", "The gap of these bands, 1.10 eV, is well under HSE06's, 3.51, so their edges may be other states than the real ones, or have other shapes.", "The interpolation failed our checks on a uniform k-mesh of 90 points, so these masses are from one of 240, with any finer points near the band edges.", "The remaining notes are on the crystal's structure and ground state.", "The ground state's moments on plutonium are the spins alone, without the orbital moments that spin–orbit coupling brings. The real moments on plutonium, and their order, may be quite different, or they may vanish.", "The magnetic order is undecided, since the lowest states are too close to rank with confidence."], "on_the_method": {"known_error": "We have no test on magnets or on bands as narrow as its electrons' and holes', whose masses depend strongly on the functional, and whose real carriers often hop as small polarons."}}, "run_times": {"this_property": ["r²SCAN+rVV10 single point with band energies, 11 runs (20 atoms, 64 k-points, spin-polarised): from 4.3 min (bands at 56 k-points) to 31 min (bands at 320 k-points) on 16 vCPUs, summing to 2.8 h.", "BoltzTraP2, band interpolation and Boltzmann transport, 2 runs (20 atoms, 10 bands): 2 s (56 irreducible k-points) and 5 s (301 irreducible k-points) on 4 vCPUs (AMD EPYC).", "Together these used 45 vCPU-hours."]}}